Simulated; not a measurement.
{"formula": "BaYAgS3", "space_group": "Cmcm", "property": "spin–orbit splittings at the band edges", "method": {"name": "r²SCAN with spin–orbit coupling", "program": "dft", "known_error": "In our tests on 11 semiconductors with no atom heavier than tellurium, r²SCAN's split-off energies were typically 5% under the measured ones (in Carrier and Wei, arXiv:cond-mat/0403409), while its gaps are usually too narrow, and its spin splittings have had only one test against measurement (Sakano et al., arXiv:1205.3005)."}, "notes": ["The bands, and so the gap, were made self-consistent with spin–orbit coupling, with no atom moved.", "The crystal has an inversion, which with time reversal keeps every level twofold, so no band's spins are split.", "Coordinates of k are in the reciprocal axes of the conventional cell.", "The remaining notes are on the crystal's structure and ground state.", "r²SCAN puts Cu's and Ag's filled d levels too high, so such a compound's gap is typically 0.6 to 1.1 eV too narrow, and can close."], "structure": {"cell": {"a": 4.129, "b": 13.731, "c": 10.35}, "sites": [["Ag", "4c", 0, 0.4682, 0.25], ["Ba", "4c", 0, 0.7462, 0.25], ["Y", "4a", 0, 0, 0], ["S", "4c", 0, 0.076, 0.25], ["S", "8f", 0, 0.3666, 0.05]], "relaxed_in": "r²SCAN", "starting_structure": "a calculated one from the Open Quantum Materials Database"}, "values": {"r²SCAN_gap_without_the_coupling_eV": 1.99, "r²SCAN_gap_with_the_coupling_eV": 1.98, "valence_top_at": "Γ", "conduction_bottom_at": "zone-boundary point k = (0, 1, 0)", "valence_spin_splitting_meV": 0, "valence_spin_splitting_coefficient_α_eV_Å": 0, "conduction_spin_splitting_meV": 0, "conduction_spin_splitting_coefficient_α_eV_Å": 0}, "ground_state": {"method": "r²SCAN", "program": "dft", "energy_above_hull_meV_per_atom": 0, "magnetic_order": "none"}, "notes_on_the_results": {"notes": ["Without the coupling, the valence edge at Γ has three levels within 144 meV. With it, the second pair of levels there lies 86 meV lower than the first, and the third 152 meV lower. The closest fit to one threefold level has a split-off energy of 42 meV. That doesn't count as a value, since unrelated levels can fit so small an energy by chance.", "Without the coupling, the conduction edge isn't a threefold level that lies clear of the other bands, so it gets no split-off energy.", "The remaining notes are on the crystal's structure and ground state.", "The crystal's relaxation began in space group Pnma with 24 atoms in the primitive cell, and ended within 0.03 Å of the higher symmetry of space group Cmcm."]}, "run_times": {"this_property": ["r²SCAN+SOC single point with band energies (12 atoms, 48 k-points, with a search for the band edges over many further k-points): 14 s on 16 vCPUs (AMD EPYC)."]}}